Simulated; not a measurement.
{"formula": "Bi4MnSe7", "space_group": "Cm", "property": "Bader charges", "method": {"name": "r²SCAN+rVV10, with Bader's analysis of the density", "program": "our DFT code", "known_error": "In our tests on over 100 crystals, our DFT code's and VASP's mean charges of an element differed by 0.01 e in the median, and by about 0.3 e at most, in perchlorates, where our DFT code's match a calculation with all the electrons."}, "notes": ["Sites are numbered by element in the order of the structure's list, and are given only where an element's atoms differ by 0.05 e or more.", "A Bader charge is not an oxidation state: in a salt it's usually smaller, and in an alloy it also counts how the atoms share the space.", "Our own script averages the atoms' charges, and gives any maximum of the density on a bond between two like atoms of a non-metal or metalloid to those atoms.", "The values leave out spin–orbit coupling.", "The remaining notes are on the crystal's structure and ground state.", "A non-collinear magnetic order, of which none was calculated, may be lower.", "The ground state's band edges weren't searched for again with spin–orbit coupling, so its gap with that may be too wide. The ground state's two gaps alone don't show whether spin–orbit coupling has inverted the bands.", "Without spin–orbit coupling, the gap in r²SCAN+rVV10 of a compound of Pb, Bi or Po can be far wider than the real one, as it is in PbTe and Bi₂Te₃.", "With spin–orbit coupling a gap in r²SCAN+rVV10 is usually too narrow, unless the bands are inverted, so it needn't be nearer the real one than the gap without.", "r²SCAN+rVV10 can choose the wrong magnetic order, or give one to a crystal that really has none."], "caution": "The crystal's structure or ground state is in some doubt; see the notes after the results.", "structure": {"cell": {"a": 13.452, "b": 4.096, "c": 12.434, "beta": 105.13}, "sites": [["Bi", "2a", 0, 0, 0], ["Bi", "2a", 0.1441, 0, 0.4313], ["Bi", "2a", 0.309, 0, 0.1499], ["Bi", "2a", 0.6507, 0, 0.7406], ["Mn", "2a", 0.8886, 0, 0.5664], ["Se", "2a", 0.0147, 0, 0.7658], ["Se", "2a", 0.281, 0, 0.6393], ["Se", "2a", 0.3438, 0, 0.9397], ["Se", "2a", 0.5187, 0, 0.5261], ["Se", "2a", 0.662, 0, 0.0285], ["Se", "2a", 0.7653, 0, 0.3679], ["Se", "2a", 0.9653, 0, 0.2151]], "relaxed_in": "r²SCAN+rVV10", "starting_structure": "a calculated one from the Alexandria database"}, "values": {"mean_charges_e": {"Bi": 1.14, "Mn": 1.18, "Se": -0.82}, "charges_of_unlike_sites_e": {"Se1": -0.78, "Se2": -0.9, "Se3": -0.71, "Se4": -0.88, "Se5": -0.84, "Se6": -0.86, "Se7": -0.79}, "mean_basin_volumes_Å3": {"Bi": 24.4, "Mn": 13.1, "Se": 31.4}}, "ground_state": {"method": "r²SCAN+rVV10", "program": "our DFT code", "energy_above_hull_meV_per_atom": 21, "magnetic_order": "antiferromagnetic"}, "notes_on_the_results": {"notes": ["The remaining notes are on the crystal's structure and ground state.", "Another structure of this formula, one built by analogy with a form of Bi₄MnS₇, in space group C2/m, lies 10 meV per atom below the crystal."]}, "run_times": {"this_property": ["Our DFT code, r²SCAN+rVV10 single point with Bader charges (24 atoms, 72 k-points, spin-polarised): 2.2 min on 16 vCPUs (AMD EPYC)."]}}